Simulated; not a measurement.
{"formula": "Sc3Pd12Sn", "space_group": "P4/mmm", "property": "vacancy", "of": {"defect": "Pd vacancy", "site": ["Pd", "1d", 0.5, 0.5, 0.5], "charge": 0}, "method": {"name": "r²SCAN supercell, relaxed in a fixed cell", "program": "dft", "known_error": "In 25 pure metals the vacancy's energy was 0.3 eV from the measured one on average and up to 1.1 eV off; no alloy or metallic compound was checked, and of magnetic compounds only two oxides, whose O vacancies were 0.3 and 0.9 eV too high."}, "notes": ["It is in a supercell of 80 atoms that repeats every 8.9 Å.", "In the compound the chemical potential of Pd is at most its element's, and wherever it is lower, the vacancy costs less by as much.", "An element's sites are numbered in the order in which the structure lists them.", "The values leave out spin–orbit coupling."], "structure": {"cell": {"a": 3.985, "c": 15.897}, "sites": [["Sc", "1a", 0, 0, 0], ["Sc", "2g", 0, 0, 0.2486], ["Pd", "1c", 0.5, 0.5, 0], ["Pd", "1d", 0.5, 0.5, 0.5], ["Pd", "2h", 0.5, 0.5, 0.25], ["Pd", "4i", 0, 0.5, 0.1246], ["Pd", "4i", 0, 0.5, 0.3742], ["Sn", "1b", 0, 0, 0.5]], "relaxed_in": "r²SCAN", "starting_structure": "a calculated one from the Alexandria database"}, "values": {"formation_energy_with_its_atom_put_in_its_element_eV": 1.05, "the_same_with_no_atom_moved_eV": 1.13, "element_as": "fcc Pd (space group Fm-3m, ferromagnetic in r²SCAN, unlike the real metal; the moments lower that metal by about 10 meV per Pd atom)", "change_of_net_moment_muB": 0.0}, "ground_state": {"method": "r²SCAN", "program": "dft", "energy_above_hull_meV_per_atom": 0, "magnetic_order": "none"}, "notes_on_the_results": {"notes": ["Of the sites that DFT relaxed, the cheapest is Pd2.", "Relaxing moves the nearest atoms: 4 Sn by 0.03 Å inwards; 8 Pd by 0.05 Å inwards.", "A learned potential (PET-OMat) gave DFT its first guesses, and found no other low minimum by pushing the atoms around this vacancy. Also relaxed: Pd5, 0.43 eV higher (its largest move is Pd's 0.07 Å); Pd1, 0.73 eV higher (its largest move is Pd's 0.04 Å); Pd4, 0.75 eV higher (its largest move is Sc's 0.04 Å); Pd3, 0.81 eV higher. That comparison is only on the relaxation's coarser k-points."]}, "run_times": {"this_property": ["The learned potential PET-OMat, relaxations of a supercell with a vacancy (79 atoms, 5 defect positions): 83 s on 16 vCPUs (AMD EPYC).", "r²SCAN relaxation in a fixed cell, 6 runs (18 k-points): from 68 s to 1.9 min (both of those: 79 atoms, 3 steps) on 16 vCPUs (AMD EPYC), summing to 8.5 min.", "r²SCAN single point, 17 runs: from 59 s (79 atoms, 18 k-points) to 5.3 min (79 atoms, 120 k-points) on 16 vCPUs (AMD EPYC), summing to 40 min.", "r²SCAN single point (16 atoms, 90 k-points): 24 s on 4 vCPUs (AMD EPYC).", "Together these used 13 vCPU-hours.", "Its runs, timed or not, include those on the perfect crystal, but not any shared ones behind its element's energy."]}}